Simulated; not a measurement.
{"material": "amorphous SiO₂/largely crystalline HfO₂ with an oxide layer of 50% Mg and 50% Zr", "family": "dipole layers between amorphous silica and largely crystalline hafnia", "design": {"dopant": "Zr", "codopant": "Mg", "share": 50}, "added_cations_1e14_per_cm2": {"Mg": 3.63, "Zr": 3.63}, "method": "Learned potentials made this structure. NEP89 quenched the two films, and PET-MAD relaxed them, and then, with every mass set to 25 u, melted the middle of the stack at 5000 K, held it at 3200 K for 4.5 ps, cooled it to 1400 K in 9 ps and then to 100 K, and relaxed it. r²SCAN at 500 eV (PAW, Γ point, dipole correction) then relaxed it for up to 12 steps, towards 0.12 eV/Å. Atoms tagged 0 stayed where the potentials put them, and those tagged 2 moved as one body. The undoped stacks' and crystalline oxides' values were calculated beforehand in the DFT code, with the same PAW files. A threshold shift is the vacuum step of a blank, which is the same stack with a layer of HfO₂, less this stack's.", "check_against_measurements": "This method missed its check: for six elements, differences between mean shifts were 0.32 V off, where 0.25 was allowed and predicting no change gives 0.44. That supports a large change's direction, and not its size. The other quantities are unchecked. No measured shift was compared for Zr.", "limits": "There is no silicon channel, gate metal or fixed charge, and the layer was put at the interface by hand. The potentials have no explicit long-range electrostatics. PET-MAD's energies favour large dipoles more than r²SCAN's do, so it probably exaggerates differences between layers. The slab's free faces can set its gap. The melt's height is fixed by an assumed volume for each oxide, which the added thickness mostly repeats.", "note": "This is one small glass. Its step scatters from glass to glass by 0.6 to 1.2 V, depending on the layer, so only the mean of many is a prediction. A state's shares are as the DFT code divides it among the atoms, and another division would give other shares.", "zero_of_the_shifts": "The blank only adds HfO₂ to HfO₂, which should shift nothing, yet its vacuum step lies 0.26 ± 0.05 V from that of the stack with no layer, for an unknown cause. So the zero of these shifts is unsure by about that much, and those from the blank were mostly more negative than the measured ones. This layer's mean shift is negative from the blank and positive from the stack with no layer, so the calculation doesn't show which way it moves a threshold.", "threshold_shift_of_all_cells_V": {"mean": -0.186, "standard_error": 0.068, "cells": 127, "mean_from_the_stack_with_no_layer": 0.075}, "r2SCAN": {"vacuum_step_hafnia_less_silica_eV": -1.239, "slab_gap_eV": 3.511, "highest_filled_state_shares": {"Si": 0.04, "O": 0.94, "Hf": 0.0, "Mg": 0.01, "Zr": 0.0}, "lowest_empty_state_shares": {"Si": 0.0, "O": 0.47, "Hf": 0.5, "Mg": 0.0, "Zr": 0.03}, "threshold_shift_V": 0.843, "largest_force_left_eV_per_angstrom": 0.084, "dopants": {"Mg": {"effective_coordination_number": 4.35, "oxygen_bond_angstrom": 2.004, "share_of_its_oxygens_on_Si": 0.69, "share_of_its_oxygens_on_Hf": 0.56}, "Zr": {"effective_coordination_number": 4.99, "oxygen_bond_angstrom": 2.056, "share_of_its_oxygens_on_Si": 0.47, "share_of_its_oxygens_on_Hf": 0.47}}, "Si_O_Si_bridges": 39, "oxygens_on_one_Si": 18, "O_O_bonds": 0}, "structure_from_the_learned_potentials": {"cell_angstrom": [10.5, 10.5, 30.0], "elements": "Si O O Si Si Si Si O O Si Si O Si O O O O O O Si O O Si O O O O Si O Si O Si O O O O O O Si O O O Si O Si O Si Si O Si O Si Si O O Si O O O O O O O Si O Si O O O O O O O O O O Hf O O O O O O Hf Hf O Hf Hf Hf Hf O Hf O O Hf Hf Hf O O O O O O Hf Hf O O O O O O O Hf O O Hf O O O O O Hf O Hf O O O O O O O Hf O Hf O Hf Hf O O O Hf O Hf Hf Mg O Mg Zr O O O O O Zr O Mg Zr Zr O O O Mg O O", "tags": "11100111110010101000110110011010100010101011100001110010100110110111010111121121121111111211121121112122112111212211122121112212122112112111221111111111111111111111", "positions_angstrom": [[2.741, 0.924, 16.521], [3.713, 4.222, 10.972], [5.13, 0.289, 12.254], [3.596, 3.694, 6.798], [5.059, 10.08, 8.618], [7.297, 4.438, 12.278], [1.888, 2.374, 14.108], [10.047, 9.183, 15.317], [7.914, 1.335, 17.777], [2.555, 8.066, 12.957], [6.963, 6.134, 8.386], [6.933, 4.547, 8.676], [9.154, 0.042, 11.263], [4.485, 0.013, 5.408], [8.427, 4.261, 13.438], [4.47, 0.942, 7.922], [2.166, 6.143, 10.299], [0.477, 1.61, 8.065], [4.698, 9.013, 7.47], [1.615, 8.083, 7.257], [4.122, 4.351, 16.224], [10.228, 5.862, 9.502], [4.222, 6.594, 6.751], [0.434, 4.641, 11.657], [7.978, 3.676, 10.962], [10.227, 4.294, 7.407], [6.672, 10.283, 8.785], [6.51, 9.883, 12.323], [3.342, 2.918, 13.695], [5.058, 1.201, 6.405], [0.266, 1.285, 18.011], [3.952, 9.093, 6.007], [9.905, 0.014, 9.853], [4.401, 7.62, 5.47], [2.312, 8.982, 6.048], [0.42, 6.954, 7.185], [6.262, 4.843, 17.959], [8.428, 6.353, 7.683], [4.134, 3.024, 9.918], [5.656, 6.439, 7.493], [2.88, 9.415, 12.032], [4.059, 3.789, 8.346], [3.852, 0.078, 11.269], [3.462, 1.595, 10.596], [7.168, 3.24, 9.58], [4.502, 2.638, 5.954], [7.608, 0.792, 7.886], [0.862, 3.185, 7.882], [8.03, 2.126, 8.757], [6.27, 7.046, 11.0], [2.651, 8.434, 14.577], [0.939, 5.08, 10.222], [9.959, 5.845, 7.924], [2.048, 3.235, 6.782], [6.057, 8.403, 11.784], [10.395, 0.1, 8.319], [7.115, 7.153, 9.637], [1.39, 3.783, 9.309], [3.802, 5.15, 6.15], [4.299, 9.715, 9.962], [9.56, 1.368, 12.154], [8.996, 0.065, 7.457], [2.959, 1.582, 18.037], [2.708, 5.188, 16.318], [0.916, 9.347, 8.058], [3.552, 5.857, 11.069], [5.722, 2.658, 9.988], [3.423, 6.707, 12.487], [6.688, 1.162, 6.57], [4.882, 6.45, 10.409], [2.917, 7.122, 7.666], [7.02, 5.999, 11.992], [1.798, 10.132, 16.802], [4.172, 2.692, 20.294], [5.361, 7.22, 18.576], [6.886, 0.374, 24.592], [8.412, 5.061, 15.426], [0.955, 8.718, 19.736], [8.816, 6.15, 22.952], [6.298, 6.323, 21.683], [1.978, 5.655, 15.014], [10.08, 4.11, 22.211], [9.054, 3.957, 17.079], [7.374, 10.422, 19.637], [2.392, 6.876, 18.977], [6.588, 4.082, 20.281], [3.941, 3.36, 18.404], [6.513, 5.987, 19.68], [0.226, 2.52, 21.166], [5.414, 5.95, 23.462], [9.352, 7.742, 20.892], [5.824, 2.463, 21.543], [7.638, 6.741, 16.208], [3.726, 9.542, 23.42], [6.151, 0.758, 16.65], [0.0, 6.048, 21.656], [7.752, 7.728, 22.246], [3.539, 5.162, 19.512], [6.692, 8.624, 20.557], [1.552, 0.878, 13.572], [6.798, 4.952, 24.436], [5.318, 7.961, 15.722], [0.518, 7.651, 22.716], [5.646, 9.993, 23.402], [4.757, 8.815, 19.711], [0.673, 3.377, 13.862], [7.56, 2.817, 22.502], [3.419, 7.664, 20.83], [7.102, 1.81, 20.035], [1.496, 3.396, 19.846], [2.138, 2.613, 22.337], [3.214, 8.747, 18.367], [2.89, 0.685, 22.164], [6.212, 8.021, 23.572], [9.505, 1.275, 15.24], [9.774, 7.569, 18.827], [3.557, 10.405, 20.411], [6.531, 0.406, 21.785], [4.772, 4.237, 22.439], [9.044, 9.525, 18.867], [3.66, 6.682, 23.964], [3.046, 4.158, 21.352], [8.33, 6.242, 19.074], [1.929, 10.363, 18.959], [8.695, 9.408, 22.863], [10.039, 0.942, 22.307], [5.757, 10.189, 18.57], [9.051, 2.537, 24.541], [3.278, 6.545, 17.068], [1.987, 5.776, 21.929], [4.606, 1.428, 22.988], [7.474, 3.218, 18.603], [0.698, 7.35, 17.366], [8.328, 1.066, 23.422], [5.593, 2.425, 17.82], [10.425, 9.48, 21.586], [8.452, 4.193, 23.637], [9.42, 3.114, 19.623], [1.09, 0.716, 20.541], [4.171, 0.283, 16.103], [2.61, 7.809, 22.72], [1.605, 9.74, 22.468], [5.605, 6.222, 16.549], [0.252, 3.239, 18.114], [9.826, 3.228, 12.393], [9.943, 6.121, 14.782], [0.838, 5.351, 13.42], [10.234, 0.125, 13.751], [7.541, 0.012, 11.218], [9.732, 9.405, 12.249], [0.58, 6.13, 19.663], [5.933, 3.696, 12.625], [2.063, 2.142, 15.745], [9.392, 0.161, 16.797], [7.545, 9.833, 16.448], [7.148, 8.454, 15.17], [5.155, 3.374, 14.387], [0.767, 7.577, 15.249], [6.342, 4.946, 15.08], [1.911, 4.328, 17.447], [7.172, 9.726, 13.747], [3.645, 8.778, 16.232], [1.045, 7.44, 13.097], [6.228, 1.95, 15.11]]}, "structure_after_r2SCAN": {"cell_angstrom": [10.5, 10.5, 30.0], "elements": "Si O O Si Si Si Si O O Si Si O Si O O O O O O Si O O Si O O O O Si O Si O Si O O O O O O Si O O O Si O Si O Si Si O Si O Si Si O O Si O O O O O O O Si O Si O O O O O O O O O O Hf O O O O O O Hf Hf O Hf Hf Hf Hf O Hf O O Hf Hf Hf O O O O O O Hf Hf O O O O O O O Hf O O Hf O O O O O Hf O Hf O O O O O O O Hf O Hf O Hf Hf O O O Hf O Hf Hf Mg O Mg Zr O O O O O Zr O Mg Zr Zr O O O Mg O O", "tags": "11100111110010101000110110011010100010101011100001110010100110110111010111121121121111111211121121112122112111212211122121112212122112112111221111111111111111111111", "positions_angstrom": [[3.051, 1.052, 16.57], [3.77, 4.24, 10.979], [5.233, 0.341, 12.236], [3.596, 3.694, 6.798], [5.059, 10.08, 8.618], [7.502, 4.536, 12.269], [2.156, 2.492, 14.159], [10.357, 9.31, 15.378], [8.236, 1.476, 17.836], [2.716, 8.131, 12.999], [6.963, 6.134, 8.386], [6.933, 4.547, 8.676], [9.281, 0.122, 11.311], [4.485, 0.013, 5.408], [8.647, 4.371, 13.428], [4.47, 0.942, 7.922], [2.274, 6.163, 10.239], [0.477, 1.61, 8.065], [4.698, 9.013, 7.47], [1.615, 8.083, 7.257], [4.438, 4.483, 16.315], [10.28, 5.877, 9.501], [4.222, 6.594, 6.751], [0.605, 4.739, 11.689], [8.068, 3.728, 10.933], [10.227, 4.294, 7.407], [6.672, 10.283, 8.785], [6.622, 9.956, 12.334], [3.605, 3.06, 13.766], [5.058, 1.201, 6.405], [0.588, 1.444, 18.034], [3.952, 9.093, 6.007], [9.969, 0.041, 9.871], [4.401, 7.62, 5.47], [2.312, 8.982, 6.048], [0.42, 6.954, 7.185], [6.695, 5.034, 18.001], [8.428, 6.353, 7.683], [4.179, 3.044, 9.921], [5.656, 6.439, 7.493], [2.986, 9.476, 12.08], [4.059, 3.789, 8.346], [3.939, 0.128, 11.28], [3.51, 1.623, 10.615], [7.206, 3.256, 9.594], [4.502, 2.638, 5.954], [7.608, 0.792, 7.886], [0.862, 3.185, 7.882], [8.03, 2.126, 8.757], [6.396, 7.102, 11.013], [2.904, 8.482, 14.616], [1.019, 5.12, 10.204], [9.959, 5.845, 7.924], [2.048, 3.235, 6.782], [6.191, 8.475, 11.776], [10.395, 0.1, 8.319], [7.149, 7.193, 9.601], [1.39, 3.783, 9.309], [3.802, 5.15, 6.15], [4.325, 9.732, 9.978], [9.768, 1.446, 12.172], [8.996, 0.065, 7.457], [3.288, 1.708, 18.086], [3.02, 5.321, 16.384], [0.916, 9.347, 8.058], [3.628, 5.872, 11.068], [5.763, 2.683, 10.024], [3.465, 6.712, 12.496], [6.688, 1.162, 6.57], [4.998, 6.456, 10.5], [2.917, 7.122, 7.666], [7.232, 6.102, 11.985], [2.128, 10.25, 16.865], [4.531, 2.853, 20.393], [5.683, 7.362, 18.662], [7.279, 0.56, 24.672], [8.667, 5.152, 15.458], [1.314, 8.881, 19.823], [9.209, 6.336, 23.032], [6.718, 6.485, 21.764], [2.263, 5.762, 15.083], [10.473, 4.296, 22.291], [9.362, 4.072, 17.126], [7.737, 10.593, 19.71], [2.76, 7.023, 19.057], [6.929, 4.252, 20.332], [4.23, 3.48, 18.5], [6.871, 6.153, 19.748], [0.614, 2.701, 21.24], [5.807, 6.136, 23.542], [9.732, 7.932, 20.982], [6.213, 2.652, 21.61], [7.944, 6.862, 16.215], [4.119, 9.727, 23.5], [6.463, 0.912, 16.718], [0.39, 6.236, 21.748], [8.146, 7.914, 22.326], [3.895, 5.317, 19.586], [7.042, 8.809, 20.633], [1.815, 1.004, 13.593], [7.191, 5.137, 24.516], [5.607, 8.098, 15.816], [0.911, 7.837, 22.796], [6.039, 10.178, 23.482], [5.116, 8.989, 19.765], [0.935, 3.491, 13.912], [7.953, 3.002, 22.582], [3.803, 7.839, 20.913], [7.454, 1.982, 20.098], [1.882, 3.528, 19.897], [2.531, 2.799, 22.417], [3.564, 8.899, 18.436], [3.283, 0.871, 22.245], [6.605, 8.207, 23.652], [9.795, 1.375, 15.232], [10.137, 7.741, 18.92], [3.897, 10.569, 20.479], [6.924, 0.592, 21.865], [5.165, 4.423, 22.519], [9.391, 9.681, 18.9], [4.052, 6.868, 24.044], [3.437, 4.341, 21.452], [8.702, 6.417, 19.187], [2.272, 10.51, 19.029], [9.088, 9.593, 22.943], [10.432, 1.128, 22.387], [6.114, 10.368, 18.648], [9.444, 2.723, 24.622], [3.584, 6.682, 17.13], [2.38, 5.962, 22.01], [4.999, 1.614, 23.068], [7.817, 3.374, 18.654], [1.018, 7.495, 17.444], [8.721, 1.252, 23.503], [5.912, 2.604, 17.906], [10.82, 9.667, 21.673], [8.845, 4.379, 23.717], [9.78, 3.264, 19.704], [1.427, 0.884, 20.593], [4.489, 0.431, 16.146], [3.002, 7.995, 22.8], [1.998, 9.926, 22.548], [5.92, 6.357, 16.616], [0.576, 3.385, 18.179], [10.067, 3.302, 12.469], [10.219, 6.186, 14.866], [1.1, 5.454, 13.453], [10.504, 0.207, 13.754], [7.67, 0.114, 11.264], [9.861, 9.49, 12.305], [0.955, 6.306, 19.757], [6.127, 3.838, 12.679], [2.344, 2.25, 15.794], [9.703, 0.308, 16.824], [7.849, 9.995, 16.462], [7.407, 8.594, 15.207], [5.428, 3.503, 14.458], [1.017, 7.657, 15.329], [6.606, 5.096, 15.111], [2.232, 4.467, 17.518], [7.252, 9.836, 13.775], [3.92, 8.902, 16.264], [1.191, 7.571, 13.189], [6.574, 2.143, 15.208]]}, "run_times": ["melt and quench of 2 cells with the learned potential PET-MAD, 64 runs (164 atoms): 2,145 to 4,724 s each on 4 vCPUs (AMD EPYC, Intel Xeon).", "r²SCAN relaxation, 127 runs (164 atoms): 98 to 1,416 s each on 16 vCPUs (AMD EPYC, Intel Xeon).", "HSE06 single point, 4 runs (164 atoms): 370 to 740 s each on 16 vCPUs (AMD EPYC, Intel Xeon)."]}